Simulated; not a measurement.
{"formula": "CsLa3CBr6", "space_group": "C2/m", "property": "electric field gradients and quadrupole couplings", "method": {"name": "r²SCAN+rVV10", "program": "dft", "known_error": "In our tests on 74 crystals, 83 quadrupole couplings of various elements lay typically 10% from the measured ones, and within 25% four times in five, though small ones can be far off."}, "notes": ["The gradients are for atoms at rest. Vzz is the tensor's principal value of largest size. A coupling is the size of eQVzz/h, for the isotope's tabulated quadrupole moment Q (Stone, IAEA, INDC(NDS)-0833, 2021). A site's number counts its element's sites in the structure's order."], "caution": "Some of these results are doubtful; see the notes after them.", "structure": {"cell": {"a": 9.012, "b": 17.815, "c": 9.14, "beta": 91.8}, "sites": [["Cs", "4g", 0, 0.1573, 0], ["La", "4h", 0, 0.3275, 0.5], ["La", "4i", 0.2317, 0, 0.5791], ["La", "4i", 0.4147, 0, 0.2314], ["C", "4h", 0, 0.46, 0.5], ["Br", "4i", 0.0869, 0, 0.2777], ["Br", "4i", 0.2842, 0, 0.9057], ["Br", "8j", 0.1117, 0.3338, 0.8193], ["Br", "8j", 0.1829, 0.1668, 0.6075]], "relaxed_in": "r²SCAN+rVV10", "starting_structure": "a guess, made by putting other elements into another crystal's structure, and relaxing or resizing it with learned potentials"}, "values": {"sites": {"Cs": {"Vzz_1e21_V_per_m2": -1.04, "asymmetry": 0.69, "isotope": "133Cs", "quadrupole_coupling_size_MHz": 0.086, "highest_NQR_line_MHz": 0.018}, "La1": {"Vzz_1e21_V_per_m2": -7.39, "asymmetry": 0.3, "isotope": "139La", "quadrupole_coupling_size_MHz": 36.8, "highest_NQR_line_MHz": 7.81}, "La2": {"Vzz_1e21_V_per_m2": -7.39, "asymmetry": 0.62, "isotope": "139La", "quadrupole_coupling_size_MHz": 36.8, "highest_NQR_line_MHz": 7.56}, "La3": {"Vzz_1e21_V_per_m2": 7.04, "asymmetry": 0.96, "isotope": "139La", "quadrupole_coupling_size_MHz": 35.0, "highest_NQR_line_MHz": 6.77}, "C": {"Vzz_1e21_V_per_m2": -1.93, "asymmetry": 0.12}, "Br1": {"Vzz_1e21_V_per_m2": -6.25, "asymmetry": 0.69, "Vzz_axis": "along b", "isotope": "79Br", "quadrupole_coupling_size_MHz": 46.7, "highest_NQR_line_MHz": 25.1}, "Br2": {"Vzz_1e21_V_per_m2": -6.51, "asymmetry": 0.96, "Vzz_axis": "along b", "isotope": "79Br", "quadrupole_coupling_size_MHz": 48.6, "highest_NQR_line_MHz": 27.8}, "Br3": {"Vzz_1e21_V_per_m2": -5.45, "asymmetry": 0.45, "Vzz_axis": "at 73° to its shortest bond (to La)", "isotope": "79Br", "quadrupole_coupling_size_MHz": 40.7, "highest_NQR_line_MHz": 21.0}, "Br4": {"Vzz_1e21_V_per_m2": -5.86, "asymmetry": 0.86, "Vzz_axis": "at 71° to its shortest bond (to La)", "isotope": "79Br", "quadrupole_coupling_size_MHz": 43.7, "highest_NQR_line_MHz": 24.4}}}, "ground_state": {"method": "r²SCAN+rVV10", "program": "dft", "energy_above_hull_meV_per_atom": 0, "magnetic_order": "none"}, "notes_on_the_results": {"notes": ["By Löwdin's projections, Br1's p orbital along the axis of Vzz holds 1.84 electrons, and the two across it 1.75 each on average; Br2's p orbital along the axis of Vzz holds 1.85 electrons, and the two across it 1.75 each on average; Br4's p orbital along the axis of Vzz holds 1.86 electrons, and the two across it 1.78 each on average. These counts move charge from anions to cations, so they compare only between sites with like neighbours, and to about 0.03 electron. In our tests an imbalance of under 0.2 electron followed the gradient poorly.", "Where the asymmetry is near 1, Vzz's sign and axis say little.", "The remaining notes are on the crystal's structure and ground state.", "The crystal's relaxation began in space group P-1 with 22 atoms in the primitive cell, and ended within 0.03 Å of the higher symmetry of space group C2/m.", "In r²SCAN+rVV10, a gap as narrow as this crystal's is often half the real one, or less."]}, "run_times": {"this_property": ["r²SCAN+rVV10 single point with electric field gradients (22 atoms, 4×4×4 k-mesh): 23 s on 16 vCPUs (Intel Xeon).", "r²SCAN+rVV10 single point (22 atoms, 4×4×4 k-mesh): 56 s on 16 vCPUs (Intel Xeon).", "Together these used 21 vCPU-minutes."]}}